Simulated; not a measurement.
{"formula": "ZrNi6Ga", "space_group": "P4/mmm", "property": "magnetic moments under pressure", "method": {"name": "r²SCAN, from cells of slightly less and more volume with the shape and atoms relaxed, at 0 K", "program": "dft", "known_error": "In our tests of r²SCAN on three strongly magnetic metals, the net moment's fall with pressure was within 12% of the measured one in two of them, but three times too small in YFe₂, and in 29 crystals whose d ln m/d ln V was 1 or more, another meta-GGA found no magnetic order in half, and typically differed by a factor of two in the rest."}, "caution": "The crystal's structure or ground state is in some doubt; see the notes after the results.", "structure": {"cell": {"a": 3.673, "c": 7.071}, "sites": [["Zr", "1a", 0, 0, 0], ["Ni", "1c", 0.5, 0.5, 0], ["Ni", "1d", 0.5, 0.5, 0.5], ["Ni", "4i", 0, 0.5, 0.2654], ["Ga", "1b", 0, 0, 0.5]], "relaxed_in": "r²SCAN", "starting_structure": "a guess, made by putting other elements into another crystal's structure, and relaxing or resizing it with learned potentials"}, "values": {"log_moment_slope_with_log_volume": 1.81, "hydrostatic_bulk_modulus_GPa": 195}, "ground_state": {"method": "r²SCAN", "program": "dft", "energy_above_hull_meV_per_atom": 8, "magnetic_order": "ferromagnetic"}, "notes_on_the_results": {"notes": ["With 2% less and more volume (steps of 0.02 in ln V), and the shape and atoms relaxed, in the same magnetic order, the pressure changes by +4.08 and −3.72 GPa, which is a bulk modulus of 195 GPa. Each 1% of volume changes a by 0.34% and c by 0.32%.", "The integral of the spin density's size, which is 0.10 μB per atom, changes by −3.56% when squeezed and by +3.66% when stretched, so d ln m/d ln V is 1.81. The net moment changes by −0.011 and +0.011 μB per formula unit.", "The remaining notes are on the crystal's structure and ground state.", "DFT often gives a metal weak moments that the real one lacks, so this one's may not be real."]}, "run_times": {"this_property": ["r²SCAN relaxation in a fixed cell, 5 runs (8 atoms, 968 k-points, spin-polarised): from 17 s (1 step) to 43 s (3 steps) on 16 vCPUs (Intel Xeon), summing to 2.3 min."]}}